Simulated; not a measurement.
{"formula": "KNa2YSi6O15", "space_group": "Imma", "property": "point defect", "of": {"defect": "Zr on Y's site"}, "method": {"name": "HSE06 supercell at one k-point, with the atoms held where r²SCAN left them after a search in PBEsol, and corrected for its size", "program": "VASP 6.6.1, with our DFT code for the band gap and the permittivities, and pydefect 0.10.1 for the correction"}, "notes": ["Charges from +1 to −3 were calculated, in a supercell of 100 atoms whose images lie 10.1 Å apart. There, at one mean-value k-point, away from Γ, VASP relaxed 20 defect structures with PBEsol, and then, with r²SCAN, the best at each charge that the defect held. A relaxation stops, often at its first step in the second functional, once it is predicted to gain under 4 meV more in the first or 8 meV in the second, and that gain is counted. One that runs out of steps may have up to 50 meV left. The size correction (after Kumagai and Oba) uses a static permittivity of 5.8 to 7.6 by axis.", "Only the nearest neighbours are listed, so longer bonds may be left out.", "The remaining notes are on the crystal's structure and ground state.", "The gap in r²SCAN is typically 20 to 30% too narrow, by our tests."], "caution": "Some of these results are doubtful; see the notes after them.", "values": {"host_band_gap_eV": 6.71, "stable_charges": [1, 0], "further_charges_may_be_stable": true, "transition_levels": [{"charges": "+1/0", "above_valence_band_eV": 5.89, "below_conduction_band_eV": 0.82}]}, "structure": {"cell": {"a": 8.567, "b": 14.973, "c": 10.611}, "sites": [["K", "4e", 0, 0.25, 0.1803], ["Na", "8g", 0.25, 0.508, 0.25], ["Y", "4a", 0, 0, 0], ["Si", "8h", 0, 0.15, 0.7154], ["Si", "16j", 0.1722, 0.1456, 0.4686], ["O", "4e", 0, 0.25, 0.7749], ["O", "8h", 0, 0.0724, 0.8163], ["O", "8h", 0, 0.1202, 0.408], ["O", "8i", 0.2043, 0.25, 0.429], ["O", "16j", 0.1526, 0.1391, 0.6218], ["O", "16j", 0.1906, 0.0862, 0.0847]], "relaxed_in": "r²SCAN", "starting_structure": "a calculated one from the Materials Project"}, "ground_state": {"method": "r²SCAN", "program": "our DFT code", "energy_above_hull_meV_per_atom": 0, "magnetic_order": "none"}, "notes_on_the_results": {"notes": ["VASP then ran HSE06 on two of the defect's structures and on the perfect cell, with the atoms held. Those are the states that were stable in r²SCAN or might become so, with any other spin that lay lowest in PBEsol but that neither of the two could hold, and the hybrid hasn't tested any other charge. The valence-band top is the perfect cell's highest level, moved by r²SCAN's step from its k-point to the true top, and the gap of 6.7 eV is HSE06's by our DFT code.", "As the Fermi level rises through the gap, the defect's charge goes from +1 to 0. (+1/0) lies 5.89 eV above the valence-band top and 0.82 eV below the conduction-band bottom. No negative state was found to be stable in the gap (but no starting structure put a second electron into the first one's distortion).", "Counting from the valence-band top, the study from r²SCAN's energies, in the same gap, has (+1/0) at 4.80 eV. That study's energy at a charge of 0 isn't plain r²SCAN's, whose self-interaction tends to spread a carrier. The trapped electron's energy is taken from its orbital, as calculated in the same structure without that carrier. Not all of that study's levels are settled.", "At a charge of +1, it has 6 O at 2.12 Å, where Y had 6 O at 2.23 to 2.27 Å. At a charge of 0, with one unpaired electron and 95% of the atoms' spin on one Zr, it has 6 O at 2.17 to 2.24 Å, where Y had 6 O at 2.23 to 2.27 Å.", "With self-interaction taken out, the study in r²SCAN traps an electron 1.91 eV from the conduction-band bottom, at a charge of 0. Methods can differ by half an eV or more on such a carrier, even on one structure.", "Where Zr has a partly filled d or f shell, its levels are less sure, since its structures and spins come from semilocal functionals, and a hybrid too can misplace such a shell. At a charge of −1 the extra electrons spread widely from each of the search's usual starting structures that settled in PBEsol, whose conduction band lies too low. So four distorted starting structures were relaxed again at a k-point where that band lies 0.82 eV higher. The lowest structure that kept those electrons localised was relaxed in r²SCAN at the usual k-point, and kept them there too.", "HSE06 often makes so wide a gap too narrow, by a few tenths of an eV or, in the widest, by over 2 eV, so levels may lie further from one edge or both than is given, and one just inside the true gap may be missed."], "on_the_method": {"known_error": "Twenty donors' levels were 0.13 eV from measured ones on average, but the eight deeper than 0.1 eV were 0.3 off and the worst 1.2."}}, "run_times": {"this_property": ["Our DFT code, r²SCAN single point (50 atoms, 16 k-points): 23 s on 4 vCPUs (AMD EPYC).", "Our DFT code, HSE06 single point with band energies (50 atoms, 16 k-points, bands at 2 k-points): 3.1 min on 32 vCPUs (AMD EPYC).", "Our DFT code, r²SCAN single point with band energies (50 atoms, 36 k-points, bands at 4 k-points): 26 s on 16 vCPUs (AMD EPYC).", "Our DFT code, r²SCAN DFPT Γ-point phonons, permittivity and Born charges with their ground state (50 atoms, 16 k-points, further k-points of its own for the field's response): 2.2 min on 16 vCPUs (AMD EPYC).", "pydefect, finite-size charge corrections, 27 runs: 2 to 5 s each on 4 vCPUs, summing to 79 s.", "Its runs, timed or not, include those on the perfect crystal, and the semilocal search for the defect's structures."]}}